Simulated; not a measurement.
{"formula": "BaSi", "space_group": "Cmcm", "property": "relaxed structure and formation energy", "method": {"name": "r²SCAN", "program": "dft", "known_error": "On alloys and other crystals with few anions or none in our tests, it missed measured formation enthalpies by 0.05 eV per atom and volumes by 1.5% on average. Its competing phases and elements may have used any of our builds. Put on one zero, their energies agreed within 0.13 meV per atom in nine of ten, but about one magnetic run in fifty ended in another state."}, "notes": ["A learned potential took the relaxation's first steps, and DFT finished it. No distortion of lower symmetry was looked for, except any that an order of spins or orbitals brings, so the crystal may be unstable against one.", "The hull is built from a list of measured and predicted phases of these elements, in the same method. Most of those were relaxed by a learned potential and then loosely by DFT, which in a few left the potential's cell as it was.", "The states at the Fermi level are averaged over about 0.1 eV.", "A label such as Ba1 counts that element's sites, in the structure's order.", "A crystal with this formula and space group has been made, but this one began from another, predicted structure, and needn't have the same arrangement of atoms.", "The formation energy is relative to bcc Ba and diamond Si."], "values": {"formation_energy_eV_per_atom": -0.518, "energy_above_hull_meV_per_atom": 13, "cohesive_energy_eV_per_atom": 3.87, "band_gap_eV": 0.0, "states_at_fermi_level_per_eV_per_atom": 0.38, "unenhanced_sommerfeld_coefficient_mJ_per_K2_per_mol_of_atoms": 0.9, "density_g_per_cm3": 4.34, "volume_Å3_per_atom": 31.65, "magnetic_order": "none", "dimensions_of_bonding": 3, "is_polar": false, "nearest_neighbours_Å": {"Si–Si": 2.45, "Ba–Si": 3.4}, "neighbours": {"Ba1": "8 Si (4 at 3.40 and 4 at 3.48 Å) and 7 Ba at 3.88 to 4.28 Å", "Ba2": "6 Si (4 at 3.47 and 2 at 3.58 Å) and 5 Ba (1 at 3.89, 2 at 3.99 and 2 at 4.28 Å)", "Si": "2 Si at 2.45 and 2.50 Å (116° apart) and 7 Ba at 3.40 to 3.58 Å"}, "lowest_mixture_of_other_formulas": [{"formula": "Ba3Si4", "space_group": "P4_2/mnm", "share_of_atoms": 0.583, "formation_energy_eV_per_atom": -0.513, "structure_is_from": "the Materials Project"}, {"formula": "Ba3Si2", "space_group": "P4_32_12", "share_of_atoms": 0.417, "formation_energy_eV_per_atom": -0.484, "structure_is_by_analogy": true}], "energy_above_that_mixture_meV_per_atom": -17}, "structure": {"cell": {"a": 5.108, "b": 13.902, "c": 7.132}, "sites": [["Ba", "4c", 0, 0.0548, 0.25], ["Ba", "4c", 0, 0.7754, 0.25], ["Si", "8f", 0, 0.4194, 0.0781]], "relaxed_in": "r²SCAN", "before_relaxation": {"source": "a calculated one from the Alexandria database", "space_group": "Cmcm", "cell": {"a": 5.089, "b": 14.063, "c": 7.143}, "sites": [["Ba", "4c", 0, 0.0557, 0.25], ["Ba", "4c", 0, 0.7753, 0.25], ["Si", "8f", 0, 0.4199, 0.0779]]}}, "notes_on_the_results": {"notes": ["The crystal lies 13 meV per atom above another structure of this formula, a measured one (COD 2311051) in space group Cmcm too but with its atoms arranged differently. That structure has a formation energy of −0.531 eV per atom and 31.6 Å³ per atom, and is listed with 4 atoms in its primitive cell. On its own mesh of k-points, that structure's gap is zero in r²SCAN.", "No moments survive from a start with parallel spins."]}, "run_times": {"relaxation_and_ground_state": ["The learned potential PET-MAD, first guess at the structure, which DFT may not use (8 atoms): 9 s on 4 vCPUs (Intel Xeon).", "r²SCAN single point, 4 runs (8 atoms): from 11 s (144 k-points, light settings) to 22 s (360 k-points) on 4 vCPUs (Intel Xeon), summing to 73 s.", "r²SCAN relaxation (8 atoms, 160 k-points, 4 steps): 11 s on 16 vCPUs (Intel Xeon).", "r²SCAN single point with band energies (8 atoms, 192 k-points, bands at 190 k-points): 14 s on 16 vCPUs (Intel Xeon).", "Together these used 12 vCPU-minutes."]}}